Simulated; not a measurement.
{"formula": "Sr2CaZn", "space_group": "Imm2", "property": "electric field gradients and quadrupole couplings", "method": {"name": "r²SCAN", "program": "dft", "known_error": "These runs use the DFT code's usual PAW data, as the ground state did."}, "notes": ["The gradients are for atoms at rest. Vzz is the tensor's principal value of largest size. A coupling is the size of eQVzz/h, for the isotope's tabulated quadrupole moment Q (Stone, IAEA, INDC(NDS)-0833, 2021). A site's number counts its element's sites in the structure's order.", "The gradients are those of the magnetic state, whose order, uneven filling of the orbitals or slight distortion can give a site a gradient or an asymmetry that the structure's symmetry forbids. Where it makes a site's atoms differ, the largest is given. An NQR line leaves out the hyperfine field of that order, which would split it."], "caution": "Some of these results are doubtful; see the notes after them.", "values": {"sites": {"Sr1": {"Vzz_1e21_V_per_m2": 3.46, "asymmetry": 0.87, "isotope": "87Sr", "quadrupole_coupling_size_MHz": 25.5, "highest_NQR_line_MHz": 3.97}, "Sr2": {"Vzz_1e21_V_per_m2": -1.64, "asymmetry": 0.36, "isotope": "87Sr", "quadrupole_coupling_size_MHz": 12.1, "highest_NQR_line_MHz": 2.0}, "Ca": {"Vzz_1e21_V_per_m2": 1.96, "asymmetry": 0.05, "isotope": "43Ca", "quadrupole_coupling_size_MHz": 1.93, "highest_NQR_line_MHz": 0.414}, "Zn": {"Vzz_1e21_V_per_m2": -1.34, "asymmetry": 0.35, "Vzz_axis": "along b", "isotope": "67Zn", "quadrupole_coupling_size_MHz": 3.95, "highest_NQR_line_MHz": 1.16}}}, "structure": {"cell": {"a": 3.995, "b": 6.009, "c": 13.071}, "sites": [["Sr", "2a", 0, 0, 0], ["Sr", "2b", 0, 0.5, 0.1933], ["Ca", "2a", 0, 0, 0.3821], ["Zn", "2b", 0, 0.5, 0.6999]], "relaxed_in": "r²SCAN", "starting_structure": "a calculated one from the Alexandria database"}, "ground_state": {"method": "r²SCAN", "program": "dft", "energy_above_hull_meV_per_atom": null, "magnetic_order": "antiferromagnetic"}, "notes_on_the_results": {"notes": ["At Zn, a coarser mesh of k-points changes the gradient by 7%.", "At Sr1, Sr2 and Ca, a coarser mesh of k-points may change the gradient by up to a quarter, or by 0.04 × 10²¹ V/m² where it is small.", "Where the asymmetry is near 1, Vzz's sign and axis say little.", "The remaining notes are on the crystal's structure and ground state.", "Only some starts reach its moments, and DFT often gives such a metal moments that the real one lacks, so this one's may not be real.", "We don't give the energy above the hull, which is in doubt."]}, "run_times": {"this_property": ["r²SCAN single point with electric field gradients (8 atoms, 1,320 k-points, spin-polarised): 3.3 min on 16 vCPUs (Intel Xeon).", "r²SCAN single point with electric field gradients on a coarser k-mesh as a check (8 atoms, 648 k-points, spin-polarised): 3.7 min on 4 vCPUs (Intel Xeon).", "Together these used 68 vCPU-minutes."]}}